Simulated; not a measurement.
{"formula": "Mn2Te3Se", "space_group": "Pm", "property": "relaxed structure and formation energy", "method": {"name": "r²SCAN+rVV10", "program": "dft", "known_error": "On layered crystals in our tests, it missed measured formation enthalpies by 0.08 eV per atom and volumes by 1.9% on average. Its competing phases and elements may have used one too. Put on one zero, their energies agreed within 0.13 meV per atom in nine of ten, but about one magnetic run in fifty ended in another state."}, "notes": ["A learned potential took the relaxation's first steps, and DFT finished it. No distortion of lower symmetry was looked for, except any that an order of spins or orbitals brings, so the crystal may be unstable against one.", "The values with spin–orbit coupling rest on a further run, with no atom moved and the spins started along c. All the others leave it out.", "The hull is built from a list of measured and predicted phases of these elements, in the same method. Most of those were relaxed by a learned potential and then loosely by DFT, which in a few left the potential's cell as it was.", "In our tests the cohesive energies of 22 transition metals missed by 0.4 eV per atom on average, and a compound carries its elements' errors in proportion.", "The states at the Fermi level are averaged over about 0.1 eV.", "A label such as Mn1 counts that element's sites, in the structure's order.", "Our list of phases has no other structure of this formula, so none was compared.", "Without a U, r²SCAN+rVV10 can turn an insulating sulfide or selenide with moments into a metal, as r²SCAN did GaV₄S₈ in our tests, though most such metals had no gap in HSE06 either.", "r²SCAN+rVV10 can give a metal moments that are too large, or that the real one lacks, and can choose the wrong order.", "r²SCAN's large moments on Mn made several metals' volumes over 5% too large in our tests."], "values": {"formation_energy_eV_per_atom": -0.473, "energy_above_hull_meV_per_atom": 42, "cohesive_energy_eV_per_atom": 3.33, "band_gap_eV": 0.0, "states_at_fermi_level_per_eV_per_atom": 0.41, "unenhanced_sommerfeld_coefficient_mJ_per_K2_per_mol_of_atoms": 0.96, "density_g_per_cm3": 6.35, "volume_Å3_per_atom": 24.91, "magnetic_order": "ferromagnetic", "kind_of_order_is_decided_in_this_method": true, "net_moment_μB_per_formula_unit": 6.27, "formation_energy_with_spin_orbit_eV_per_atom": -0.476, "band_gap_with_spin_orbit_eV": 0.0, "states_at_fermi_level_with_spin_orbit_per_eV_per_atom": 0.4, "dimensions_of_bonding": 2, "is_polar": true, "nearest_neighbours_Å": {"Mn–Se": 2.5, "Mn–Te": 2.7}, "neighbours": {"Mn1": "2 Se at 2.52 Å and 4 Te (3 at 2.72 and 1 at 2.73 Å) [MnSe₂Te₄ octahedron, angles 86 to 98°]", "Mn2": "1 Se at 2.50 Å and 5 Te (2 at 2.70 and 3 at 2.71 Å) [MnSeTe₅ octahedron, angles 86 to 94°]", "Te1": "3 Mn (2 at 2.70 and 1 at 2.72 Å)", "Te2": "3 Mn (2 at 2.71 and 1 at 2.73 Å)", "Te3": "3 Mn (1 at 2.71 and 2 at 2.72 Å)", "Se": "3 Mn (1 at 2.50 and 2 at 2.52 Å)"}, "shortest_distances_of_other_pairs_Å": {"Mn–Mn": 3.68}, "lowest_mixture_of_other_formulas": [{"formula": "MnTe2", "space_group": "P-3m1", "share_of_atoms": 0.5, "formation_energy_eV_per_atom": -0.41, "structure_is_by_analogy": true}, {"formula": "MnSe", "space_group": "P6_3/mmc", "share_of_atoms": 0.333, "formation_energy_eV_per_atom": -0.93, "structure_is_from": "the Materials Project"}, {"formula": "Te", "share_of_atoms": 0.167}], "energy_above_that_mixture_meV_per_atom": 42}, "structure": {"cell": {"a": 5.896, "b": 3.817, "c": 6.643, "beta": 90.22}, "sites": [["Mn", "1a", 0, 0, 0], ["Mn", "1b", 0.0097, 0.5, 0.5256], ["Te", "1a", 0.2847, 0, 0.6792], ["Te", "1a", 0.7523, 0, 0.3467], ["Te", "1b", 0.2562, 0.5, 0.1822], ["Se", "1b", 0.7836, 0.5, 0.8429]], "relaxed_in": "r²SCAN+rVV10", "before_relaxation": {"source": "a calculated one from the Open Quantum Materials Database", "space_group": "Pm", "cell": {"a": 6.357, "b": 3.725, "c": 6.482, "beta": 90.04}, "sites": [["Mn", "1a", 0, 0, 0], ["Mn", "1b", 0.0054, 0.5, 0.5234], ["Te", "1a", 0.2675, 0, 0.6771], ["Te", "1a", 0.7617, 0, 0.345], ["Te", "1b", 0.245, 0.5, 0.1814], ["Se", "1b", 0.7937, 0.5, 0.8428]]}}, "notes_on_the_results": {"notes": ["Through its 4 Te and 2 Se, Mn1 shares edges with 6 Mn. Through its 5 Te and 1 Se, Mn2 shares edges with 6 Mn.", "The strongest bonds, judged by their lengths, form layers, and the shortest contact between those is Te–Te at 3.54 Å.", "The formation energy is relative to antiferromagnetic δ-Mn (lower in r²SCAN+rVV10 than its usual form), trigonal Te and trigonal Se.", "The MnTe₂ in the mixture lies 5 meV per atom below a measured form, which is in space group Pa-3 (COD 1011352)."]}, "run_times": {"relaxation_and_ground_state": ["The learned potential PET-OMat, first guess at the structure, which DFT may not use (6 atoms): 8 s on 4 vCPUs (AMD EPYC).", "r²SCAN+rVV10 single point (6 atoms, 60 k-points, spin-polarised): 16 s on 4 vCPUs (AMD EPYC).", "r²SCAN+rVV10 single point, 23 runs (spin-polarised, light settings): from 8 s (6 atoms, 288 k-points) to 33 s (24 atoms, 72 k-points) on 16 vCPUs (AMD EPYC), summing to 6.7 min.", "r²SCAN+rVV10 relaxation, 7 runs (spin-polarised): from 37 s (6 atoms, 240 k-points, 8 steps) to 2.6 min (24 atoms, 168 k-points, 4 steps) on 16 vCPUs (AMD EPYC), summing to 8.6 min.", "r²SCAN+rVV10 single point with band energies (6 atoms, 600 k-points, bands at 395 k-points, spin-polarised): 49 s on 16 vCPUs (AMD EPYC).", "r²SCAN+rVV10 single point with density of states (6 atoms, 128 k-points, 1,024-point k-mesh for the density of states, spin-polarised): 22 s on 16 vCPUs (AMD EPYC).", "r²SCAN+rVV10+SOC single point with density of states (6 atoms, 128 k-points, 1,024-point k-mesh for the density of states): 4.5 min on 16 vCPUs (AMD EPYC).", "Together these used 5.6 vCPU-hours."]}}